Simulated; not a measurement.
{"formula": "K2Pt(CO3)2", "space_group": "C2/m", "property": "band gap", "method": {"name": "HSE06, without phonons or spin–orbit coupling, but for the values that name the coupling", "program": "dft", "known_error": "We have no test on such crystals, and in our tests on nine compounds of Pd, Pt or Ir without moments, none an oxide, fluoride or chloride, HSE06 missed the measured gap by 0.3 eV on average, either way."}, "notes": ["If this gap lies between the filled and the empty d levels of Pt, excitations within that shell can absorb light far below it.", "The change that spin–orbit coupling makes to the gap is from HSE06 made self-consistent with it.", "Coordinates of k are in the reciprocal axes of the conventional cell."], "values": {"band_gap_eV": 3.17, "gap_type": "indirect", "valence_top_at": "zone-boundary point k = (0.5, 0.5, −0.5)", "conduction_bottom_at": "zone-boundary point k = (0.5, 0.5, 0)", "least_direct_gap_eV": 3.2, "least_direct_gap_at": "zone-boundary point k = (0.5, 0.5, 0)", "band_gap_with_spin_orbit_eV": 3.22, "least_direct_gap_with_spin_orbit_eV": 3.25}, "structure": {"cell": {"a": 11.438, "b": 5.02, "c": 6.089, "beta": 116.47}, "sites": [["K", "4i", 0.1956, 0, 0.7109], ["Pt", "2a", 0, 0, 0], ["C", "4i", 0.4976, 0, 0.7654], ["O", "4i", 0.3845, 0, 0.1826], ["O", "8j", 0.072, 0.281, 0.2672]], "relaxed_in": "r²SCAN", "starting_structure": "a calculated one from the Alexandria database"}, "ground_state": {"method": "r²SCAN", "program": "dft", "energy_above_hull_meV_per_atom": 22, "band_gap_eV": 1.7, "band_gap_with_spin_orbit_eV": 1.73, "magnetic_order": "none"}, "run_times": {"this_property": ["HSE06 single point with band energies, 2 runs (11 atoms): 11 s (60 k-points, bands at 5 k-points) and 13 s (30 k-points, bands at 4 k-points) on 16 vCPUs.", "HSE06+SOC single point with band energies (11 atoms, 30 k-points, bands at 4 k-points): 27 s on 16 vCPUs (AMD EPYC).", "Together these used 14 vCPU-minutes."]}}